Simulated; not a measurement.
{"formula": "CaAl2O(BO3)2", "space_group": "R32", "property": "spin–orbit splittings at the band edges", "method": {"name": "r²SCAN with spin–orbit coupling", "program": "dft", "known_error": "In our tests on 11 semiconductors with no atom heavier than tellurium, r²SCAN's split-off energies were typically 5% under the measured ones (in Carrier and Wei, arXiv:cond-mat/0403409), while its gaps are usually too narrow, and its spin splittings have had only one test against measurement (Sakano et al., arXiv:1205.3005)."}, "notes": ["The bands, and so the gap, were made self-consistent with spin–orbit coupling, with no atom moved.", "Coordinates of k are in the reciprocal axes of the conventional cell.", "The remaining notes are on the crystal's structure and ground state.", "The gap in r²SCAN is typically 20 to 30% too narrow, by our tests."], "caution": "The crystal's structure or ground state is in some doubt; see the notes after the results.", "structure": {"cell": {"a": 4.802, "c": 23.599}, "sites": [["Ca", "3a", 0, 0, 0], ["Al", "6c", 0, 0, 0.4289], ["B", "6c", 0, 0, 0.2675], ["O", "3b", 0, 0, 0.5], ["O", "18f", 0.0314, 0.4011, 0.9362]], "relaxed_in": "r²SCAN", "starting_structure": "a calculated one from the Open Quantum Materials Database"}, "values": {"r²SCAN_gap_without_the_coupling_eV": 5.38, "r²SCAN_gap_with_the_coupling_eV": 5.37, "valence_top_at": "near k = (0, 0, 0.37)", "conduction_bottom_at": "Γ", "valence_spin_splitting_meV": 16, "conduction_spin_splitting_meV": 0, "conduction_spin_splitting_coefficient_α_eV_Å": "under 0.05"}, "ground_state": {"method": "r²SCAN", "program": "dft", "energy_above_hull_meV_per_atom": 28, "magnetic_order": "none"}, "notes_on_the_results": {"notes": ["Without the coupling, neither edge is a threefold level that lies clear of the other bands, so no split-off energy is given.", "Spins at the valence edge: the band's two branches lie 16 meV apart. The edge lies 0.100 Å⁻¹ from Γ, where time reversal makes them meet, and 18 meV higher than the band there. That is more than the splitting, so the edge has been moved by something else, and no linear coefficient describes it. Close to Γ the band's branches part by 2αk, with α of 0.34 eV Å along [0 0 1] and next to nothing across it, which doesn't count as the edge's.", "Spins at the conduction edge: the band's two branches lie within 1 meV of each other. Near Γ they have no splitting that is linear in k, or one with a coefficient under 0.05 eV Å.", "The remaining notes are on the crystal's structure and ground state.", "Another structure of this formula, one from the Materials Project in space group R-3c, lies 8 meV per atom below the crystal."]}, "run_times": {"this_property": ["r²SCAN+SOC single point with band energies (12 atoms, 64 k-points, with a search for the band edges over many further k-points): 14 s on 16 vCPUs (AMD EPYC)."]}}